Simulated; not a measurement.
{"formula": "Tb2Mg", "space_group": "I4/mmm", "property": "Bader charges", "method": {"name": "r²SCAN, with Bader's analysis of the density", "program": "our DFT code", "known_error": "In our tests on ten compounds of lanthanides with 4f in the core, our DFT code's charge on the lanthanide was 0.03 to 0.08 e higher than VASP's, and no other element's differed by more."}, "notes": ["A Bader charge is not an oxidation state: in a salt it's usually smaller, and in an alloy it also counts how the atoms share the space.", "Our own script averages the atoms' charges, and gives any maximum of the density on a bond between two like atoms of a non-metal or metalloid to those atoms.", "Electrons between the atoms, as in an electride, count as an atom's unless the density has a maximum there.", "The remaining notes are on the crystal's structure and ground state.", "Tb is calculated as trivalent, with its 4f electrons held in the core, so their moment and levels are left out. Its PAW file is pslibrary's, regenerated with an added f projector that was set by agreement with VASP."], "caution": "The crystal's structure or ground state is in some doubt; see the notes after the results.", "structure": {"cell": {"a": 3.675, "c": 13.023}, "sites": [["Tb", "4e", 0, 0, 0.3409], ["Mg", "2a", 0, 0, 0]], "relaxed_in": "r²SCAN", "starting_structure": "a calculated one from the Materials Project"}, "values": {"mean_charges_e": {"Tb": 0.32, "Mg": -0.56}, "mean_basin_volumes_Å3": {"Tb": 29.7, "Mg": 27.7}, "electrons_outside_the_atoms_per_formula_unit": null}, "ground_state": {"method": "r²SCAN", "program": "our DFT code", "energy_above_hull_meV_per_atom": null, "magnetic_order_without_4f_moments": "ferromagnetic"}, "notes_on_the_results": {"notes": ["The density has maxima away from the nuclei, whose electrons belong to no atom.", "Some maxima of the density away from the nuclei are so faint that a small change of the density could remove them, so we give no value for the electrons outside the atoms. Summed over a formula unit's atoms, the charges equal the number of those electrons, so the mean charges share that doubt.", "The remaining notes are on the crystal's structure and ground state.", "Learned potentials relaxed some other structures of this formula and put them higher, and DFT didn't calculate them, so one may still be lower.", "DFT often gives a metal weak moments, outside its 4f shells, that the real one lacks, so this one's may not be real.", "Its lanthanide's own metal may have a lower magnetic order or stacking than we have counted, which could raise the energy above the hull slightly."]}, "run_times": {"this_property": ["Our DFT code, r²SCAN single point with Bader charges (3 atoms, 2,700 k-points, spin-polarised): 52 s on 4 vCPUs (AMD EPYC)."]}}